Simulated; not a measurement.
{"formula": "CaAg(CO3)2", "space_group": "C2/c", "property": "electric field gradients and quadrupole couplings", "method": {"name": "r²SCAN", "program": "dft", "known_error": "In our tests on 74 crystals, none a known magnet or with a U, 83 quadrupole couplings lay typically 10% from the measured ones, but small ones can be far off, and in four salts with nearly degenerate d orbitals Fe's Mössbauer splittings were mostly 1.6 to 3 times too large."}, "notes": ["The gradients are for atoms at rest. Vzz is the tensor's principal value of largest size. A coupling is the size of eQVzz/h, for the isotope's tabulated quadrupole moment Q (Stone, IAEA, INDC(NDS)-0833, 2021). A site's number counts its element's sites in the structure's order.", "The gradients are those of the magnetic state, whose order, uneven filling of the orbitals or slight distortion can give a site a gradient or an asymmetry that the structure's symmetry forbids. Where it makes a site's atoms differ, the largest is given. An NQR line leaves out the hyperfine field of that order, which would split it.", "The remaining notes are on the crystal's structure and ground state.", "r²SCAN can choose the wrong magnetic order, or give one to a crystal that really has none."], "caution": "Some of these results are doubtful; see the notes after them.", "values": {"sites": {"Ag": {"Vzz_1e21_V_per_m2": 8.48, "asymmetry": 0.13}, "Ca": {"Vzz_1e21_V_per_m2": -1.93, "asymmetry": 0.32, "isotope": "43Ca", "quadrupole_coupling_size_MHz": 1.9, "highest_NQR_line_MHz": 0.403}, "C": {"Vzz_1e21_V_per_m2": 2.96, "asymmetry": 0.09}, "O1": {"Vzz_1e21_V_per_m2": 11.8, "asymmetry": 0.8, "Vzz_axis": "towards a neighbouring C", "isotope": "17O", "quadrupole_coupling_size_MHz": 7.31, "highest_NQR_line_MHz": 2.0}, "O2": {"Vzz_1e21_V_per_m2": 10.3, "asymmetry": 0.95, "Vzz_axis": "at 13° to its shortest bond (to C)", "isotope": "17O", "quadrupole_coupling_size_MHz": 6.4, "highest_NQR_line_MHz": 1.71}, "O3": {"Vzz_1e21_V_per_m2": 11.4, "asymmetry": 0.92, "Vzz_axis": "along b (towards a neighbouring C)", "isotope": "17O", "quadrupole_coupling_size_MHz": 7.03, "highest_NQR_line_MHz": 1.89}}}, "structure": {"cell": {"a": 7.992, "b": 10.203, "c": 6.332, "beta": 107.69}, "sites": [["Ag", "4e", 0, 0.1122, 0.25], ["Ca", "4e", 0, 0.5944, 0.25], ["C", "8f", 0.2464, 0.1504, 0.7335], ["O", "8f", 0.1263, 0.4089, 0.1277], ["O", "8f", 0.1287, 0.0783, 0.5974], ["O", "8f", 0.2335, 0.2751, 0.7286]], "relaxed_in": "r²SCAN", "starting_structure": "a calculated one from the Alexandria database"}, "ground_state": {"method": "r²SCAN", "program": "dft", "energy_above_hull_meV_per_atom": 35, "magnetic_order": "antiferromagnetic"}, "notes_on_the_results": {"notes": ["By Löwdin's projections, O1's p orbital along the axis of Vzz holds 1.44 electrons, and the two across it 1.72 each on average; O2's p orbital along the axis of Vzz holds 1.45 electrons, and the two across it 1.69 each on average; O3's p orbital along the axis of Vzz holds 1.44 electrons, and the two across it 1.72 each on average. These counts move charge from anions to cations, so they compare only between sites with like neighbours, and to about 0.03 electron. In our tests such counts followed large changes of a gradient, but not always those of about 10%.", "Where the asymmetry is near 1, Vzz's sign and axis say little.", "The remaining notes are on the crystal's structure and ground state.", "Without a U, the gap in r²SCAN of a compound with moments on an open d shell can be several times too narrow."]}, "run_times": {"this_property": ["r²SCAN single point with electric field gradients (40 atoms, 90 k-points, spin-polarised): 51 s on 16 vCPUs (AMD EPYC).", "r²SCAN single point (40 atoms, 90 k-points, spin-polarised): 1.8 min on 16 vCPUs (AMD EPYC).", "Together these used 42 vCPU-minutes."]}}